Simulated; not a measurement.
{"formula": "Ra2HfS4", "space_group": "I4/mmm", "property": "refractive index and optical absorption", "method": {"name": "r²SCAN+rVV10 by independent particles, moved to HSE06's gap, without excitons, local fields, phonons or spin–orbit coupling", "program": "dft", "known_error": "In our tests on 54 crystals with direct gaps over 1.2 eV, it missed the refractive index measured below the gap by 3% on average, while Abbe numbers were about a quarter too high, and absorption near the edge was often only half the measured."}, "notes": ["The onsets share the error of HSE06's gap. In our tests on 150 semiconductors to which it gave 1 to 4 eV, HSE06 missed the measured gap by 0.3 eV on average, and was up to about 1 eV too narrow in ionic ones.", "The remaining notes are on the crystal's structure and ground state.", "Rough estimates, from structures that learned potentials relaxed, put some other structures of this formula higher, and DFT didn't calculate them.", "Nearly all the compounds of Ra from which the hull is built are copies of like elements' compounds, so a missing competing phase is likelier than usual.", "The gap in r²SCAN+rVV10 is typically 20 to 30% too narrow, by our tests."], "caution": "Some of these results are doubtful; see the notes after them.", "values": {"refractive_index_at_long_wavelengths": 2.45, "electronic_permittivity": 5.99, "refractive_index_at_589_nm": 2.64, "refractive_index_at_589_nm_by_polarisation": {"across c": 2.66, "along c": 2.6}, "birefringence_at_long_wavelengths": 0.048, "birefringence_at_589_nm": 0.07, "abbe_number": null, "onset_of_direct_absorption_at_1_per_μm_eV": 1.92, "onset_above_band_gap_eV": 0.14, "onset_of_direct_absorption_at_10_per_μm_eV": 2.95, "direct_absorption_at_589_nm_per_μm": 1.7, "efficiency_of_an_ideal_solar_cell_0.5_μm_thick_by_direct_absorption_percent": 18.5}, "structure": {"cell": {"a": 4.964, "c": 16.128}, "sites": [["Ra", "4e", 0, 0, 0.3573], ["Hf", "2a", 0, 0, 0], ["S", "4c", 0, 0.5, 0], ["S", "4e", 0, 0, 0.1592]], "relaxed_in": "r²SCAN+rVV10", "starting_structure": "a guess, made by putting other elements into another crystal's structure, with its cell estimated from like compounds, by learned potentials and a fit to DFT's volumes"}, "ground_state": {"method": "r²SCAN+rVV10", "program": "dft", "energy_above_hull_meV_per_atom": 0, "magnetic_order": "none"}, "notes_on_the_results": {"notes": ["Every transition is moved up by 0.50 eV, which makes the least direct gap 1.84 eV, as in HSE06. The band gap in HSE06 is 1.78 eV, and without phonons nothing is absorbed between the two.", "The transition across r²SCAN+rVV10's least direct gap, at Γ, is forbidden or nearly so: its Kane energy 2|p|²/m is under 0.01 eV. The first transition at that point whose mean Kane energy is 1 eV or more lies 0.88 eV higher.", "Some polarisation reaches 1 per μm at 1.91 eV, and at 2.91 eV all of them do, a spread of 1.00 eV. By axis, it is first reached at 1.91 eV across c and 2.91 eV along c. In between, the strongest absorption falls back to 1.3 per μm, at 2.67 eV.", "Up to 9 eV, the mean ε₂, smoothed by 0.1 eV, has peaks of 0.43 at 2.1 eV, 8.5 at 3.9 eV, 5.4 at 4.9 eV and 7.5 at 7.7 eV.", "Light of 589 nm lies above the direct gap, so the index there is the real part of a complex one, which we haven't tested and which can change fast with the wavelength. The mean index rises by 0.1051 from 656 to 486 nm, for an Abbe number of 15.6, which doesn't count, since the crystal absorbs at or near those wavelengths.", "Sunlight (AM1.5G) offers 20.2 mA/cm² above the band gap of 1.78 eV, of which a film 500 nm thick on a mirror, with no reflection at its front, absorbs 13.7 by direct transitions. With only the radiative loss of a perfect absorber with that gap, a film's efficiency would be 18.5%.", "Spin–orbit coupling, which is left out, narrows the least direct gap by 0.11 eV, and may move the onsets by as much."]}, "run_times": {"this_property": ["HSE06 single point with band energies (7 atoms, 72 k-points, bands at 2 k-points): 22 s on 16 vCPUs (Intel Xeon).", "r²SCAN+rVV10 single point with independent-particle optics, 2 runs (7 atoms, 100 k-points): 24 s (1 k-point for the optics, 27 empty bands) and 2.0 min (51 empty bands, k·p interpolation between the k-points) on 4 vCPUs (Intel Xeon).", "Together these used 16 vCPU-minutes."]}}